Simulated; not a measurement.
{"formula": "Mg4ZnIn3", "space_group": "P4/mmm", "property": "orbital make-up of the electronic states", "method": {"name": "r²SCAN, with Löwdin's projections of the states", "program": "our DFT code", "known_error": "In our tests on 61 crystals, our DFT code and VASP agreed within 0.05 eV on a centre and 1 point on a share nine times in ten, but another choice of orbitals often changes a share by 10 to 60% of itself, and typically moves a centre by 0.1 eV, or by 0.3 for an early metal's d and 0.7 for a metal's p."}, "notes": ["Our DFT code projects the states on free atoms' orbitals, made orthogonal by Löwdin's method, and our own script averages over energy, so counts and shares are approximate.", "A shell's centre is the mean energy of the middle 80% of its filled states, over all its element's atoms, and its marks are the means around their 10% and 90% points. Its count includes its share of the bonds, so a formally empty shell has one too.", "In our tests against measurement (in arXiv:1505.05245 and arXiv:2007.11150), r²SCAN put the d states of Zn and Cd 1.6 to 3.2 eV too high.", "Energies are from the Fermi level, and states are counted down to −17 eV. A shell may have gaps between its marks, so its centre is a mean and needn't be a level. Weight in a distant band can pull a mark far out, and the centre too.", "Densities of states are of both spins, and are converged to about 5%, except beside narrow peaks and in dips. Those at the Fermi level are averaged over about 0.1 eV, so beside a steep edge they take in its tail.", "These states are calculated without spin–orbit coupling, which would split In 5p."], "caution": "Some of these results are doubtful; see the notes after them.", "values": {"filled_shells": {"Zn 3d": {"electrons_per_atom": 10.0, "centre_eV": -7.61, "lower_mark_eV": -7.8, "upper_mark_eV": -7.4}, "In 5s": {"electrons_per_atom": 1.4, "centre_eV": -5.45, "lower_mark_eV": -8.5, "upper_mark_eV": -1.4}, "In 5p": {"electrons_per_atom": 2.8, "centre_eV": -3.06, "lower_mark_eV": -6.9, "upper_mark_eV": -0.6}}, "states_at_the_fermi_level_per_eV_per_atom": 0.34, "mean_states_per_eV_per_atom_in_ranges_from_the_fermi_level": {"−1.5 to 0 eV": 0.35, "−0.3 to 0 eV": 0.35, "0 to 0.3 eV": 0.37, "0 to 1.5 eV": 0.36}, "shares_at_the_fermi_level_percent": {"In 5p": 44, "In 5s": 10, "the rest": 46}, "states_at_the_fermi_level_per_eV_per_atom_of_its_element": {"Zn 3d": 0.005, "In 5s": 0.092, "In 5p": 0.4}}, "structure": {"cell": {"a": 3.174, "c": 17}, "sites": [["Mg", "2g", 0, 0, 0.1036], ["Mg", "2g", 0, 0, 0.3688], ["Zn", "1c", 0.5, 0.5, 0], ["In", "1d", 0.5, 0.5, 0.5], ["In", "2h", 0.5, 0.5, 0.2378]], "relaxed_in": "r²SCAN", "starting_structure": "a calculated one from the Alexandria database"}, "ground_state": {"method": "r²SCAN", "program": "our DFT code", "energy_above_hull_meV_per_atom": 29, "magnetic_order": "none"}, "notes_on_the_results": {"notes": ["Within 1.5 eV of the Fermi level the density of states, per eV and atom and averaged over about 0.1 eV, is highest (0.41) at the upper end of that range. Within 1.5 eV of the Fermi level it is lowest (0.32) at +0.50 eV.", "The rest of the states lies in shells that aren't named, such as most elements' outer s, or in no orbital, as between the atoms. At the Fermi level it is so large that the named shells are a poor description. Most metals' empty p shells aren't projected on, so their neighbours' counts and shares take in part of that weight."]}, "run_times": {"this_property": ["Our DFT code, r²SCAN single point with density of states (8 atoms, 363 k-points, 1,764-point k-mesh for the density of states): 11 s on 16 vCPUs (AMD EPYC)."]}}